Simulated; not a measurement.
{"formula": "MgPd7Te2", "space_group": "I4/mmm", "property": "electric field gradients and quadrupole couplings", "method": {"name": "r²SCAN", "program": "our DFT code", "known_error": "In our tests on 74 crystals, 83 quadrupole couplings of various elements lay typically 10% from the measured ones, and within 25% four times in five, though small ones can be far off."}, "notes": ["The gradients are for atoms at rest. Vzz is the tensor's principal value of largest size. A coupling is the size of eQVzz/h, for the isotope's tabulated quadrupole moment Q (Stone, IAEA, INDC(NDS)-0833, 2021). A site's number counts its element's sites in the structure's order.", "Spin–orbit coupling is left out, which can move the gradients at and beside Te. In our tests it moved some heavy elements' by next to nothing, and Bi's in Bi₂Se₃ by over half."], "caution": "Some of these results are doubtful; see the notes after them.", "structure": {"cell": {"a": 4.007, "c": 22.257}, "sites": [["Mg", "2a", 0, 0, 0], ["Pd", "2b", 0, 0, 0.5], ["Pd", "4d", 0, 0.5, 0.25], ["Pd", "8g", 0, 0.5, 0.0866], ["Te", "4e", 0, 0, 0.3343]], "relaxed_in": "r²SCAN", "starting_structure": "a calculated one from the Alexandria database"}, "values": {"sites": {"Mg": {"Vzz_1e21_V_per_m2": 0.05, "asymmetry": 0.0, "Vzz_axis": "along c", "isotope": "25Mg", "quadrupole_coupling_size_MHz": 0.252, "highest_NQR_line_MHz": 0.076}, "Pd1": {"Vzz_1e21_V_per_m2": -2.09, "asymmetry": 0.0, "isotope": "105Pd", "quadrupole_coupling_size_MHz": 33.4, "highest_NQR_line_MHz": 10.0}, "Pd2": {"Vzz_1e21_V_per_m2": 2.55, "asymmetry": 0.0, "isotope": "105Pd", "quadrupole_coupling_size_MHz": 40.7, "highest_NQR_line_MHz": 12.2}, "Pd3": {"Vzz_1e21_V_per_m2": 3.61, "asymmetry": 0.3, "isotope": "105Pd", "quadrupole_coupling_size_MHz": 57.7, "highest_NQR_line_MHz": 17.0}, "Te": {"Vzz_1e21_V_per_m2": -4.9, "asymmetry": 0.0}}}, "ground_state": {"method": "r²SCAN", "program": "our DFT code", "energy_above_hull_meV_per_atom": 44, "magnetic_order": "none"}, "notes_on_the_results": {"notes": ["The gradient at Pd1, Pd2 and Pd3 is what is left of large parts that cancel. In our repeats of gradients over 0.3 × 10²¹ V/m² that passed our other checks, our DFT code's and VASP's sizes differed by over a quarter at 3 of 36 sites of Pd and 12 of 55 of Pt.", "At Pd1, Pd2, Pd3 and Te, a coarser mesh of k-points may change the gradient by up to a quarter, or by 0.04 × 10²¹ V/m² where it is small."]}, "run_times": {"this_property": ["Our DFT code, r²SCAN single point with electric field gradients (10 atoms, 2,304 k-points): 19 s on 16 vCPUs (AMD EPYC).", "Our DFT code, r²SCAN single point with electric field gradients (10 atoms, 1,024 k-points): 29 s on 4 vCPUs (AMD EPYC).", "Together these used 7.0 vCPU-minutes."]}}